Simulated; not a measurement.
{"formula": "Ca2Pd4Ga3Si", "space_group": "P-4m2", "property": "orbital make-up of the electronic states", "method": {"name": "r²SCAN, with Löwdin's projections of the states", "program": "our DFT code", "known_error": "In our tests on 61 crystals, our DFT code and VASP agreed within 0.05 eV on a centre and 1 point on a share nine times in ten, but another choice of orbitals often changes a share by 10 to 60% of itself, and typically moves a centre by 0.1 eV, or by 0.3 for an early metal's d and 0.7 for a metal's p."}, "notes": ["Our DFT code projects the states on free atoms' orbitals, made orthogonal by Löwdin's method, and our own script averages over energy, so counts and shares are approximate.", "A shell's centre is the mean energy of the middle 80% of its filled states, over all its element's atoms, and its marks are the means around their 10% and 90% points. Its count includes its share of the bonds, so a formally empty shell has one too.", "Energies are from the Fermi level, and states are counted down to −12 eV, or −17 for Ga 4s, Ga 4p and Si 3p. A shell may have gaps between its marks, so its centre is a mean and needn't be a level. Weight in a distant band can pull a mark far out, and the centre too.", "Densities of states are of both spins, and are converged to about 5%, except beside narrow peaks and in dips. Those at the Fermi level are averaged over about 0.1 eV, so beside a steep edge they take in its tail.", "The rest of the states lies in shells that aren't named, such as most elements' outer s, or in no orbital, as between the atoms. Most metals' empty p shells aren't projected on, so their neighbours' counts and shares take in part of that weight.", "The empty d shell of Ca is projected on for the shares, and not for the counts.", "The d shell of Ca is wide enough to take in part of the neighbours' states, so its weight at the Fermi level can be too high."], "structure": {"cell": {"a": 4.221, "c": 10.353}, "sites": [["Ca", "2g", 0, 0.5, 0.2561], ["Pd", "1a", 0, 0, 0], ["Pd", "1b", 0.5, 0.5, 0], ["Pd", "2g", 0, 0.5, 0.6268], ["Ga", "1c", 0.5, 0.5, 0.5], ["Ga", "2g", 0, 0.5, 0.8681], ["Si", "1d", 0, 0, 0.5]], "relaxed_in": "r²SCAN", "starting_structure": "a calculated one from the Alexandria database"}, "values": {"filled_shells": {"Pd 4d": {"electrons_per_atom": 9.3, "centre_eV": -3.69, "lower_mark_eV": -5.2, "upper_mark_eV": -2.3}, "Ga 4s": {"electrons_per_atom": 1.3, "centre_eV": -6.62, "lower_mark_eV": -8.5, "upper_mark_eV": -1.6}, "Ga 4p": {"electrons_per_atom": 2.3, "centre_eV": -2.95, "lower_mark_eV": -5.9, "upper_mark_eV": -0.4}, "Si 3p": {"electrons_per_atom": 3.0, "centre_eV": -3.26, "lower_mark_eV": -6.6, "upper_mark_eV": -0.4}}, "states_at_the_fermi_level_per_eV_per_atom": 0.51, "mean_states_per_eV_per_atom_in_ranges_from_the_fermi_level": {"−1.5 to 0 eV": 0.38, "−0.3 to 0 eV": 0.46, "0 to 0.3 eV": 0.49, "0 to 1.5 eV": 0.43}, "shares_at_the_fermi_level_percent": {"Ga 4p": 35, "Pd 4d": 23, "Ca 3d": 18, "Si 3p": 10, "Ga 4s": 4, "the rest": 10}, "states_at_the_fermi_level_per_eV_per_atom_of_its_element": {"Ca 3d": 0.45, "Pd 4d": 0.3, "Ga 4s": 0.067, "Ga 4p": 0.6, "Si 3p": 0.51}}, "ground_state": {"method": "r²SCAN", "program": "our DFT code", "energy_above_hull_meV_per_atom": 41, "magnetic_order": "none"}, "notes_on_the_results": {"notes": ["Within 1.5 eV of the Fermi level the density of states, per eV and atom and averaged over about 0.1 eV, is highest (0.51) at the Fermi level. Within 1.5 eV of the Fermi level it is lowest (0.30) at −1.45 eV."]}, "run_times": {"this_property": ["Our DFT code, r²SCAN single point with density of states, 2 runs (10 atoms, 324 k-points, 1,792-point k-mesh for the density of states): 31 to 32 s each on 16 vCPUs (AMD EPYC).", "Of these, the runs added for the analysis of the shells (methods run: r²SCAN) used 8.3 vCPU-minutes.", "Of these, the runs added for the analysis of the Fermi level (methods run: r²SCAN) used 8.5 vCPU-minutes.", "A calculation may also rest on runs that weren't added for it."]}}